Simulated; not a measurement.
{"material": "amorphous AlNbO₄ on InAs", "family": "amorphous insulators on silicon, germanium and other cubic channels", "design": {"channel": "InAs", "host": "Al", "guest": "Nb", "share": 0.5, "nitrogen": 0}, "what": "one periodic stack of amorphous AlNbO₄ and InAs(001), with two interfaces", "formula": "Al27In48Nb27As40O120", "method": "A stack is periodic, with two abrupt interfaces on InAs(001), and has no native oxide, interlayer, hydrogen or fixed charge. Both of the channel's faces end in In. The insulator has just enough extra anions to take the electrons of the faces' cut bonds. The insulator was melted and quenched between the faces by the learned potential PET-MAD, with every mass set to 25 u, under restraints that keep the channel whole, its back bonds free of anions, the anions apart and the film unpolarised. Then r²SCAN relaxed it for up to about eight steps at one k-point, with the channel's inner planes held, and lined up the two sides by the potentials at their atoms. The insulator's edges are medians over 6 cells of the glass alone, which PET-MAD quenched and r²SCAN relaxed. They are from PBE0 with 1/ε∞ of exact exchange, in one snapshot of PET-MAD's zero-point and 300 K vibrations. The channel's edges are HSE06's at r²SCAN's lattice, with the valence edge raised as spin–orbit coupling raises r²SCAN's. The code is our DFT code, but for the channel's lattice and spin–orbit shift and the glass's ε∞, which are VASP's.", "check_against_measurements": {"summary": "This method failed its check, against internal photoemission from one group on 12 channels and photoemission from seven groups on silicon. Between channels, a change in the insulator's conduction edge over the channel's valence edge was 0.68 eV off (root mean square), where 0.5 was allowed and predicting no change gives 0.70. A change of insulator was 0.69 eV off for electrons, against 0.64, and 0.87 for holes, against 0.92. Without silica, both were about twice as far off as predicting no change. Against internal photoemission, the conduction edges of insulators other than silica lay 0.5 eV too low on silicon, on average, and 0.5 eV too high on germanium. Barriers for holes were 0.7 eV too high on average, and Al₂O₃'s and HfO₂'s on silicon 0.9 to 2.3 eV too high. Nine of the alloy channels weren't compared, SiGe among them. The channel's gap, which the barrier for electrons subtracts, is unchecked, as are the density, the permittivity and the bonds.", "properties": {}}, "caveats": ["The potential feels no long-range field, and it sets where the ions near the interface end up, and so the interface's dipole. Melting eight pairs again in r²SCAN moved their mean barriers by up to 0.7 eV, and the standard errors leave that out.", "A stack has a gap if r²SCAN gives it over 0.3 eV at its one k-point. The others are averaged in, and the mean is unsound if they are the majority.", "By our own rule, a cell is partly crystallised if its cations' strongest Bragg peak is over half a perfect crystal's. Glassy ones have 0.15 to 0.4 of it, and some lie between.", "The hybrid's gaps of these glasses can miss those of real films by about 2 eV either way. Silica's is 9.9 eV against a measured 8.9 (Afanas'ev and Stesmans, 2000)."], "against_photoemission": "This very pair wasn't compared. In the check's Al₂O₃ on InAs, the insulator's conduction edge over the channel's valence edge is 0.26 eV above one group's measured value, and the barrier for holes is 0.80 eV above what follows from that group's gap of the insulator. This design may miss by another amount.", "this_stack": {"electron_barrier_ev": 3.257, "hole_barrier_ev": 2.376, "r2scan_gap_at_one_k_point_ev": 1.294}, "mean_of_all_stacks": {"electron_barrier_ev": 2.671, "hole_barrier_ev": 2.96, "percent_with_a_gap": 100.0}, "partly_crystallised": false, "strongest_bragg_peak_of_the_cations": 0.158, "mean_atom_of_the_channel_faces": {"bonds_to_insulator_anions": 2.312, "bonds_to_insulator_cations": 0.312, "bonds_along_the_face": 0.0, "share_with_under_four_bonds": 0.0}, "largest_force_left_ev_angstrom": 0.206, "quench_ps": 13.8, "structure_from_learned_potential": {"lattice_angstrom": [[12.219, 0.0, 0.0], [0.0, 12.219, 0.0], [0.0, 0.0, 34.565]], "sites_fractional": [["In", 0.0276, 0.0485, 0.4434], ["In", 0.257, 0.2709, 0.4442], ["In", 0.9911, 0.4913, 0.4418], ["In", 0.2746, 0.7825, 0.4442], ["In", 0.4907, 0.0022, 0.4262], ["In", 0.7561, 0.2578, 0.4339], ["In", 0.495, 0.5028, 0.4405], ["In", 0.7172, 0.7354, 0.4433], ["As", 0.1245, 0.3805, 0.3976], ["As", 0.3602, 0.1385, 0.3942], ["As", 0.1221, 0.8856, 0.4036], ["As", 0.3711, 0.6341, 0.3997], ["As", 0.6229, 0.3833, 0.396], ["As", 0.8818, 0.1281, 0.3952], ["As", 0.6287, 0.8715, 0.3937], ["As", 0.874, 0.6347, 0.4025], ["In", 0.0055, 0.2561, 0.3519], ["In", 0.2459, 0.9988, 0.3532], ["In", 0.0015, 0.754, 0.3558], ["In", 0.2504, 0.5037, 0.3539], ["In", 0.5008, 0.2521, 0.3531], ["In", 0.7538, 0.0014, 0.3521], ["In", 0.4977, 0.748, 0.3521], ["In", 0.7553, 0.5067, 0.3541], ["As", 0.125, 0.125, 0.3093], ["As", 0.375, 0.375, 0.3093], ["As", 0.125, 0.625, 0.3093], ["As", 0.375, 0.875, 0.3093], ["As", 0.625, 0.125, 0.3093], ["As", 0.875, 0.375, 0.3093], ["As", 0.625, 0.625, 0.3093], ["As", 0.875, 0.875, 0.3093], ["In", 0.0, 0.0, 0.2651], ["In", 0.25, 0.25, 0.2651], ["In", 0.0, 0.5, 0.2651], ["In", 0.25, 0.75, 0.2651], ["In", 0.5, 0.0, 0.2651], ["In", 0.75, 0.25, 0.2651], ["In", 0.5, 0.5, 0.2651], ["In", 0.75, 0.75, 0.2651], ["As", 0.125, 0.375, 0.2209], ["As", 0.375, 0.125, 0.2209], ["As", 0.125, 0.875, 0.2209], ["As", 0.375, 0.625, 0.2209], ["As", 0.625, 0.375, 0.2209], ["As", 0.875, 0.125, 0.2209], ["As", 0.625, 0.875, 0.2209], ["As", 0.875, 0.625, 0.2209], ["In", 0.0, 0.25, 0.1767], ["In", 0.25, 0.0, 0.1767], ["In", 0.0, 0.75, 0.1767], ["In", 0.25, 0.5, 0.1767], ["In", 0.5, 0.25, 0.1767], ["In", 0.75, 0.0, 0.1767], ["In", 0.5, 0.75, 0.1767], ["In", 0.75, 0.5, 0.1767], ["As", 0.125, 0.125, 0.1326], ["As", 0.375, 0.375, 0.1326], ["As", 0.125, 0.625, 0.1326], ["As", 0.375, 0.875, 0.1326], ["As", 0.625, 0.125, 0.1326], ["As", 0.875, 0.375, 0.1326], ["As", 0.625, 0.625, 0.1326], ["As", 0.875, 0.875, 0.1326], ["In", 0.9975, 0.0038, 0.0869], ["In", 0.2575, 0.2456, 0.0878], ["In", 0.0057, 0.4928, 0.0923], ["In", 0.2516, 0.7499, 0.0889], ["In", 0.5043, 0.9943, 0.0877], ["In", 0.7531, 0.246, 0.089], ["In", 0.4965, 0.4964, 0.0869], ["In", 0.7444, 0.7589, 0.0902], ["As", 0.1324, 0.3823, 0.0471], ["As", 0.3922, 0.1226, 0.0423], ["As", 0.133, 0.8807, 0.0461], ["As", 0.3765, 0.6299, 0.0419], ["As", 0.6262, 0.3632, 0.0446], ["As", 0.8728, 0.1297, 0.0407], ["As", 0.646, 0.8902, 0.0382], ["As", 0.8839, 0.6319, 0.0565], ["In", 0.0161, 0.2544, 0.0026], ["In", 0.2441, 0.0236, 0.0007], ["In", 0.0025, 0.7498, 0.0087], ["In", 0.2191, 0.5355, 0.0005], ["In", 0.5557, 0.2095, 0.9952], ["In", 0.7899, 0.9935, 0.9852], ["In", 0.5325, 0.7409, 0.0039], ["In", 0.7525, 0.516, 0.0165], ["O", 0.5036, 0.413, 0.8459], ["O", 0.5721, 0.4073, 0.7699], ["O", 0.2583, 0.8034, 0.505], ["O", 0.8035, 0.3963, 0.6561], ["O", 0.3915, 0.3691, 0.6369], ["O", 0.9487, 0.9317, 0.9695], ["O", 0.482, 0.4396, 0.9649], ["O", 0.9468, 0.3469, 0.7074], ["O", 0.7672, 0.6062, 0.7031], ["O", 0.0285, 0.0827, 0.9085], ["Al", 0.4442, 0.7064, 0.651], ["O", 0.3761, 0.3839, 0.4593], ["O", 0.3082, 0.0933, 0.8952], ["O", 0.5808, 0.7396, 0.6313], ["O", 0.6351, 0.6049, 0.4653], ["O", 0.2687, 0.0366, 0.509], ["O", 0.5133, 0.0127, 0.5109], ["O", 0.9828, 0.6069, 0.7224], ["O", 0.5138, 0.225, 0.6929], ["O", 0.0889, 0.3601, 0.5564], ["Al", 0.6349, 0.3991, 0.8673], ["Al", 0.0909, 0.664, 0.6931], ["O", 0.8593, 0.1925, 0.8911], ["Al", 0.8591, 0.874, 0.7879], ["O", 0.8709, 0.1018, 0.698], ["O", 0.9892, 0.9435, 0.6453], ["Al", 0.1531, 0.3694, 0.925], ["Al", 0.3788, 0.724, 0.9127], ["O", 0.2053, 0.4991, 0.6027], ["Al", 0.3802, 0.3479, 0.9491], ["O", 0.7799, 0.7498, 0.8886], ["Nb", 0.3621, 0.9679, 0.6273], ["Nb", 0.5231, 0.769, 0.8338], ["Nb", 0.8704, 0.4403, 0.8295], ["O", 0.3447, 0.3514, 0.8991], ["Al", 0.8586, 0.6976, 0.7289], ["Nb", 0.1108, 0.5033, 0.5426], ["O", 0.3577, 0.2437, 0.832], ["O", 0.3874, 0.7171, 0.8557], ["O", 0.1258, 0.801, 0.7031], ["Al", 0.6341, 0.8789, 0.63], ["O", 0.5086, 0.257, 0.5157], ["O", 0.4487, 0.4186, 0.5665], ["Nb", 0.0978, 0.9359, 0.6814], ["Nb", 0.7195, 0.1562, 0.9047], ["O", 0.61, 0.4274, 0.6942], ["Nb", 0.019, 0.1945, 0.8715], ["O", 0.6382, 0.6748, 0.8281], ["O", 0.2874, 0.3314, 0.6947], ["Al", 0.6529, 0.645, 0.5996], ["O", 0.0846, 0.1364, 0.5485], ["O", 0.0482, 0.6299, 0.5664], ["Nb", 0.1478, 0.8767, 0.8151], ["O", 0.7032, 0.8327, 0.4928], ["O", 0.2487, 0.3978, 0.9627], ["O", 0.5806, 0.8599, 0.869], ["O", 0.787, 0.8612, 0.8323], ["O", 0.0946, 0.495, 0.9109], ["O", 0.7461, 0.2178, 0.4961], ["O", 0.3489, 0.3878, 0.768], ["Nb", 0.9689, 0.3683, 0.6493], ["O", 0.3517, 0.9689, 0.5749], ["Nb", 0.8772, 0.7901, 0.9294], ["Nb", 0.7848, 0.9764, 0.7071], ["O", 0.6937, 0.4411, 0.5226], ["O", 0.3974, 0.8979, 0.4602], ["O", 0.7635, 0.9189, 0.6472], ["O", 0.1955, 0.2235, 0.7605], ["O", 0.3681, 0.8631, 0.9134], ["Al", 0.1863, 0.1526, 0.5146], ["O", 0.9172, 0.474, 0.5364], ["O", 0.9585, 0.4841, 0.616], ["O", 0.7987, 0.9783, 0.7611], ["O", 0.4483, 0.9749, 0.7115], ["Al", 0.2713, 0.96, 0.904], ["O", 0.4253, 0.5671, 0.904], ["O", 0.0169, 0.6825, 0.6492], ["O", 0.6332, 0.2737, 0.8926], ["O", 0.0803, 0.5261, 0.4903], ["O", 0.9996, 0.8832, 0.8008], ["O", 0.8467, 0.4239, 0.894], ["O", 0.905, 0.4473, 0.7777], ["Al", 0.2322, 0.3544, 0.7409], ["O", 0.896, 0.7902, 0.5925], ["Nb", 0.6052, 0.3054, 0.7331], ["O", 0.2523, 0.6716, 0.9324], ["Al", 0.0225, 0.2424, 0.5715], ["O", 0.9761, 0.3309, 0.8464], ["O", 0.2262, 0.7517, 0.7992], ["Nb", 0.0997, 0.1172, 0.7706], ["Al", 0.2999, 0.22, 0.8771], ["O", 0.0994, 0.1137, 0.9871], ["O", 0.2086, 0.5882, 0.6821], ["O", 0.6342, 0.6528, 0.5508], ["O", 0.8452, 0.7454, 0.9783], ["O", 0.6473, 0.8485, 0.7154], ["O", 0.9219, 0.0334, 0.4917], ["Nb", 0.353, 0.9146, 0.5169], ["Nb", 0.1085, 0.6592, 0.915], ["O", 0.6351, 0.6037, 0.9848], ["O", 0.4288, 0.2212, 0.9592], ["O", 0.748, 0.2663, 0.7382], ["O", 0.5285, 0.9745, 0.6393], ["Al", 0.4687, 0.4691, 0.6132], ["O", 0.8296, 0.7302, 0.779], ["O", 0.6029, 0.5188, 0.6213], ["O", 0.4929, 0.7079, 0.9464], ["Al", 0.7846, 0.7076, 0.8317], ["Nb", 0.8268, 0.3761, 0.5171], ["Nb", 0.5953, 0.1478, 0.5008], ["Nb", 0.5077, 0.8458, 0.7295], ["Nb", 0.5502, 0.5546, 0.94], ["O", 0.6426, 0.5042, 0.9025], ["O", 0.1138, 0.3959, 0.661], ["O", 0.7005, 0.0453, 0.532], ["Al", 0.3856, 0.4666, 0.8697], ["O", 0.9835, 0.2428, 0.6201], ["Al", 0.6132, 0.5613, 0.514], ["Nb", 0.7125, 0.5083, 0.6667], ["O", 0.2642, 0.491, 0.5283], ["O", 0.8877, 0.2455, 0.5483], ["O", 0.5954, 0.1342, 0.4475], ["O", 0.6551, 0.0568, 0.6983], ["O", 0.09, 0.6265, 0.9791], ["O", 0.864, 0.5886, 0.8403], ["Al", 0.8806, 0.2231, 0.726], ["O", 0.4943, 0.832, 0.7856], ["O", 0.936, 0.6224, 0.9232], ["O", 0.3969, 0.5779, 0.6362], ["Al", 0.7208, 0.8988, 0.8768], ["Nb", 0.8514, 0.0922, 0.5327], ["O", 0.4531, 0.729, 0.7013], ["Al", 0.9948, 0.4627, 0.7389], ["O", 0.8792, 0.0172, 0.577], ["O", 0.7829, 0.6163, 0.6206], ["O", 0.0888, 0.0395, 0.7211], ["O", 0.39, 0.1189, 0.6522], ["O", 0.6716, 0.8746, 0.5804], ["O", 0.1903, 0.9573, 0.9483], ["Nb", 0.4485, 0.3232, 0.7985], ["O", 0.0251, 0.3314, 0.9473], ["O", 0.9653, 0.1835, 0.7642], ["Nb", 0.6161, 0.8867, 0.5313], ["O", 0.1437, 0.6754, 0.8638], ["O", 0.8509, 0.4432, 0.9763], ["O", 0.5152, 0.2131, 0.7691], ["O", 0.8686, 0.3796, 0.4636], ["O", 0.6885, 0.0441, 0.8727], ["Nb", 0.9406, 0.6503, 0.6063], ["Al", 0.388, 0.2584, 0.6693], ["O", 0.7771, 0.9228, 0.9259], ["Al", 0.8765, 0.9171, 0.615], ["O", 0.1294, 0.445, 0.7468], ["O", 0.0305, 0.7993, 0.9183], ["O", 0.1584, 0.2659, 0.8884], ["O", 0.2776, 0.2664, 0.5115], ["O", 0.4811, 0.8204, 0.5343], ["Al", 0.0574, 0.015, 0.9513], ["Al", 0.2614, 0.6538, 0.8343], ["O", 0.4843, 0.5067, 0.5011], ["O", 0.2959, 0.5194, 0.8372], ["O", 0.7291, 0.3896, 0.83], ["O", 0.13, 0.1651, 0.4667], ["O", 0.6869, 0.1276, 0.9606], ["Al", 0.5197, 0.0752, 0.6814], ["O", 0.1982, 0.993, 0.7864], ["O", 0.2183, 0.9764, 0.6513], ["Nb", 0.2515, 0.472, 0.6504], ["O", 0.3685, 0.8197, 0.6351], ["Nb", 0.9313, 0.4679, 0.9321], ["Nb", 0.3792, 0.3929, 0.5195], ["O", 0.0632, 0.1204, 0.8288], ["O", 0.8762, 0.8333, 0.7116], ["O", 0.1848, 0.9124, 0.8646]]}, "structure_after_r2scan": {"lattice_angstrom": [[12.219, 0.0, 0.0], [0.0, 12.219, 0.0], [0.0, 0.0, 34.565]], "sites_fractional": [["In", 0.0264, 0.0457, 0.4445], ["In", 0.2589, 0.2687, 0.4437], ["In", 0.9895, 0.4878, 0.4404], ["In", 0.2743, 0.78, 0.444], ["In", 0.4962, 0.0004, 0.4284], ["In", 0.7564, 0.253, 0.4361], ["In", 0.4978, 0.5026, 0.4403], ["In", 0.72, 0.7364, 0.4459], ["As", 0.1254, 0.3778, 0.3972], ["As", 0.3648, 0.1353, 0.3953], ["As", 0.1218, 0.8841, 0.4039], ["As", 0.3717, 0.6328, 0.3996], ["As", 0.6261, 0.3803, 0.3968], ["As", 0.8819, 0.1261, 0.3959], ["As", 0.6316, 0.8697, 0.3946], ["As", 0.8733, 0.6344, 0.4028], ["In", 0.004, 0.2541, 0.3524], ["In", 0.2465, 0.9992, 0.3541], ["In", 0.0015, 0.7533, 0.3561], ["In", 0.2507, 0.5033, 0.3542], ["In", 0.5015, 0.2519, 0.3537], ["In", 0.7536, 0.0011, 0.3527], ["In", 0.4985, 0.7486, 0.3528], ["In", 0.7549, 0.5059, 0.3548], ["As", 0.125, 0.125, 0.3093], ["As", 0.375, 0.375, 0.3093], ["As", 0.125, 0.625, 0.3093], ["As", 0.375, 0.875, 0.3093], ["As", 0.625, 0.125, 0.3093], ["As", 0.875, 0.375, 0.3093], ["As", 0.625, 0.625, 0.3093], ["As", 0.875, 0.875, 0.3093], ["In", 0.0, 0.0, 0.2651], ["In", 0.25, 0.25, 0.2651], ["In", 0.0, 0.5, 0.2651], ["In", 0.25, 0.75, 0.2651], ["In", 0.5, 0.0, 0.2651], ["In", 0.75, 0.25, 0.2651], ["In", 0.5, 0.5, 0.2651], ["In", 0.75, 0.75, 0.2651], ["As", 0.125, 0.375, 0.2209], ["As", 0.375, 0.125, 0.2209], ["As", 0.125, 0.875, 0.2209], ["As", 0.375, 0.625, 0.2209], ["As", 0.625, 0.375, 0.2209], ["As", 0.875, 0.125, 0.2209], ["As", 0.625, 0.875, 0.2209], ["As", 0.875, 0.625, 0.2209], ["In", 0.0, 0.25, 0.1767], ["In", 0.25, 0.0, 0.1767], ["In", 0.0, 0.75, 0.1767], ["In", 0.25, 0.5, 0.1767], ["In", 0.5, 0.25, 0.1767], ["In", 0.75, 0.0, 0.1767], ["In", 0.5, 0.75, 0.1767], ["In", 0.75, 0.5, 0.1767], ["As", 0.125, 0.125, 0.1326], ["As", 0.375, 0.375, 0.1326], ["As", 0.125, 0.625, 0.1326], ["As", 0.375, 0.875, 0.1326], ["As", 0.625, 0.125, 0.1326], ["As", 0.875, 0.375, 0.1326], ["As", 0.625, 0.625, 0.1326], ["As", 0.875, 0.875, 0.1326], ["In", 0.9991, 0.0009, 0.0851], ["In", 0.2582, 0.2446, 0.0868], ["In", 0.0097, 0.4886, 0.0916], ["In", 0.2499, 0.7511, 0.0881], ["In", 0.5049, 0.9937, 0.0867], ["In", 0.7545, 0.2442, 0.0876], ["In", 0.4977, 0.495, 0.0873], ["In", 0.7412, 0.7622, 0.0893], ["As", 0.1364, 0.381, 0.0449], ["As", 0.392, 0.1211, 0.0407], ["As", 0.1267, 0.8717, 0.0421], ["As", 0.3763, 0.6254, 0.0436], ["As", 0.6196, 0.3558, 0.0434], ["As", 0.8707, 0.1241, 0.0385], ["As", 0.6444, 0.8889, 0.0353], ["As", 0.8709, 0.6198, 0.0583], ["In", 0.0152, 0.252, 0.0018], ["In", 0.2438, 0.021, 0.999], ["In", 0.9914, 0.727, 0.0105], ["In", 0.2293, 0.5314, 0.9969], ["In", 0.5584, 0.2037, 0.9909], ["In", 0.7879, 0.9914, 0.9795], ["In", 0.5273, 0.7346, 0.0037], ["In", 0.7421, 0.5093, 0.0147], ["O", 0.5009, 0.4101, 0.8417], ["O", 0.5711, 0.4057, 0.7661], ["O", 0.2614, 0.8017, 0.5043], ["O", 0.811, 0.3918, 0.6521], ["O", 0.3989, 0.3708, 0.6398], ["O", 0.9473, 0.937, 0.9627], ["O", 0.4709, 0.4388, 0.9627], ["O", 0.9482, 0.3424, 0.7057], ["O", 0.7742, 0.597, 0.6999], ["O", 0.0313, 0.0868, 0.9064], ["Al", 0.4382, 0.701, 0.6485], ["O", 0.3779, 0.3843, 0.458], ["O", 0.3058, 0.083, 0.8878], ["O", 0.5775, 0.7286, 0.6315], ["O", 0.6381, 0.6019, 0.4649], ["O", 0.2743, 0.0352, 0.5053], ["O", 0.5165, 0.0078, 0.5086], ["O", 0.9898, 0.6012, 0.7208], ["O", 0.4987, 0.222, 0.6952], ["O", 0.0842, 0.3602, 0.5463], ["Al", 0.6324, 0.3967, 0.8633], ["Al", 0.097, 0.6526, 0.6897], ["O", 0.8567, 0.1817, 0.8838], ["Al", 0.8435, 0.8591, 0.7765], ["O", 0.8683, 0.1032, 0.6956], ["O", 0.9921, 0.9322, 0.6437], ["Al", 0.1468, 0.3628, 0.9233], ["Al", 0.3525, 0.7058, 0.916], ["O", 0.2045, 0.4713, 0.6034], ["Al", 0.3776, 0.3392, 0.9458], ["O", 0.8059, 0.7552, 0.8825], ["Nb", 0.3653, 0.9636, 0.6245], ["Nb", 0.547, 0.7552, 0.8266], ["Nb", 0.8757, 0.4384, 0.8271], ["O", 0.3517, 0.3428, 0.8956], ["Al", 0.8649, 0.6839, 0.7278], ["Nb", 0.113, 0.5053, 0.5378], ["O", 0.3478, 0.2457, 0.8273], ["O", 0.4074, 0.7015, 0.8331], ["O", 0.1234, 0.7931, 0.7003], ["Al", 0.6348, 0.8681, 0.6377], ["O", 0.5078, 0.2532, 0.5139], ["O", 0.4454, 0.4076, 0.5663], ["Nb", 0.1025, 0.9283, 0.6788], ["Nb", 0.7166, 0.1473, 0.8981], ["O", 0.6168, 0.4161, 0.6903], ["Nb", 0.0181, 0.1912, 0.8674], ["O", 0.6528, 0.6492, 0.8276], ["O", 0.262, 0.323, 0.6871], ["Al", 0.653, 0.6424, 0.5987], ["O", 0.0945, 0.1355, 0.5489], ["O", 0.0599, 0.6294, 0.5651], ["Nb", 0.1245, 0.8699, 0.8135], ["O", 0.7092, 0.8313, 0.4956], ["O", 0.246, 0.3862, 0.9599], ["O", 0.5839, 0.836, 0.869], ["O", 0.7652, 0.8479, 0.8228], ["O", 0.0944, 0.4919, 0.9096], ["O", 0.7488, 0.214, 0.4982], ["O", 0.3557, 0.3721, 0.7575], ["Nb", 0.976, 0.3768, 0.6479], ["O", 0.3541, 0.9704, 0.5719], ["Nb", 0.8885, 0.7944, 0.9273], ["Nb", 0.7765, 0.9839, 0.7037], ["O", 0.6981, 0.4362, 0.5219], ["O", 0.4012, 0.8903, 0.4588], ["O", 0.7712, 0.9185, 0.6461], ["O", 0.2004, 0.208, 0.7549], ["O", 0.3468, 0.841, 0.9048], ["Al", 0.1907, 0.1492, 0.5131], ["O", 0.916, 0.4891, 0.5327], ["O", 0.9565, 0.4792, 0.609], ["O", 0.7745, 0.9768, 0.7569], ["O", 0.4439, 0.9747, 0.711], ["Al", 0.2621, 0.9517, 0.8985], ["O", 0.4146, 0.5694, 0.8999], ["O", 0.0158, 0.6724, 0.6469], ["O", 0.6321, 0.2662, 0.8859], ["O", 0.0834, 0.5353, 0.4863], ["O", 0.9787, 0.8816, 0.7977], ["O", 0.8453, 0.4229, 0.8935], ["O", 0.9087, 0.4438, 0.7754], ["Al", 0.2282, 0.3418, 0.7372], ["O", 0.8981, 0.7856, 0.5894], ["Nb", 0.6055, 0.3003, 0.7316], ["O", 0.254, 0.6528, 0.9513], ["Al", 0.034, 0.2453, 0.5701], ["O", 0.9812, 0.3311, 0.8451], ["O", 0.1874, 0.7324, 0.8052], ["Nb", 0.1, 0.1071, 0.767], ["Al", 0.2972, 0.2147, 0.8733], ["O", 0.1002, 0.1123, 0.986], ["O", 0.2275, 0.6004, 0.679], ["O", 0.6369, 0.6499, 0.5498], ["O", 0.8463, 0.7482, 0.9754], ["O", 0.6363, 0.8502, 0.6943], ["O", 0.9201, 0.0357, 0.4928], ["Nb", 0.3573, 0.9127, 0.5157], ["Nb", 0.1146, 0.6497, 0.9223], ["O", 0.6293, 0.6008, 0.982], ["O", 0.4278, 0.2134, 0.957], ["O", 0.7491, 0.2636, 0.7375], ["O", 0.5261, 0.9702, 0.6386], ["Al", 0.4707, 0.4638, 0.6118], ["O", 0.8316, 0.7077, 0.777], ["O", 0.6057, 0.5118, 0.6184], ["O", 0.4767, 0.7024, 0.9473], ["Al", 0.7942, 0.6977, 0.8283], ["Nb", 0.8346, 0.3778, 0.5181], ["Nb", 0.5974, 0.144, 0.5016], ["Nb", 0.5103, 0.8439, 0.7232], ["Nb", 0.5393, 0.5535, 0.938], ["O", 0.6294, 0.4958, 0.9011], ["O", 0.0938, 0.4499, 0.6686], ["O", 0.6986, 0.0441, 0.535], ["Al", 0.3825, 0.4608, 0.8662], ["O", 0.021, 0.2556, 0.6201], ["Al", 0.618, 0.557, 0.5135], ["Nb", 0.7168, 0.5014, 0.6636], ["O", 0.2666, 0.4908, 0.5269], ["O", 0.8932, 0.2463, 0.5502], ["O", 0.6047, 0.1312, 0.4478], ["O", 0.6496, 0.0661, 0.695], ["O", 0.0763, 0.6036, 0.9803], ["O", 0.8819, 0.5845, 0.8395], ["Al", 0.8815, 0.2227, 0.7245], ["O", 0.5398, 0.8238, 0.7764], ["O", 0.9423, 0.6236, 0.9221], ["O", 0.3948, 0.5738, 0.6314], ["Al", 0.7211, 0.8876, 0.8713], ["Nb", 0.8501, 0.0946, 0.5338], ["O", 0.443, 0.7281, 0.699], ["Al", 0.0004, 0.4565, 0.7364], ["O", 0.8824, 0.0165, 0.5769], ["O", 0.7842, 0.6136, 0.6186], ["O", 0.0837, 0.0314, 0.7177], ["O", 0.3889, 0.1181, 0.649], ["O", 0.6665, 0.8658, 0.5842], ["O", 0.1935, 0.9606, 0.9455], ["Nb", 0.4453, 0.3196, 0.795], ["O", 0.02, 0.3293, 0.9463], ["O", 0.967, 0.1767, 0.7615], ["Nb", 0.6202, 0.8834, 0.5345], ["O", 0.2155, 0.6713, 0.8815], ["O", 0.8474, 0.4455, 0.9754], ["O", 0.5228, 0.2084, 0.7709], ["O", 0.8729, 0.3731, 0.4641], ["O", 0.6836, 0.033, 0.8674], ["Nb", 0.9432, 0.645, 0.603], ["Al", 0.3795, 0.2543, 0.6679], ["O", 0.7758, 0.9175, 0.9217], ["Al", 0.8798, 0.9114, 0.6129], ["O", 0.1321, 0.4341, 0.7484], ["O", 0.0471, 0.7917, 0.9203], ["O", 0.1587, 0.2627, 0.8865], ["O", 0.2796, 0.2648, 0.5094], ["O", 0.4836, 0.8195, 0.5345], ["Al", 0.0603, 0.0181, 0.9485], ["Al", 0.271, 0.6464, 0.8331], ["O", 0.4887, 0.5023, 0.5012], ["O", 0.2893, 0.5071, 0.8337], ["O", 0.7319, 0.3937, 0.8279], ["O", 0.1301, 0.1631, 0.4658], ["O", 0.6877, 0.1259, 0.9551], ["Al", 0.5112, 0.0756, 0.6801], ["O", 0.1885, 0.9757, 0.7826], ["O", 0.2235, 0.9714, 0.6493], ["Nb", 0.255, 0.471, 0.6509], ["O", 0.3687, 0.8147, 0.6302], ["Nb", 0.9291, 0.4679, 0.9315], ["Nb", 0.3815, 0.3896, 0.5183], ["O", 0.0668, 0.1163, 0.8256], ["O", 0.8673, 0.8294, 0.7197], ["O", 0.1601, 0.911, 0.8627]]}, "definitions": "The barrier for holes is the channel's valence edge less the insulator's, and that for electrons is the insulator's conduction edge less the channel's. By our own rule, the glass's valence edge passes over one filled level for every 20 anions, which in oxides usually puts it 0.2 to 0.7 eV under the highest, and with nitrogen can put it further. Its conduction edge passes over up to as many empty levels that are spread over fewer than ten atoms.", "run_times": ["r²SCAN and HSE06 on the channel's crystal in our DFT code (8 atoms): 52 s on 16 vCPUs (AMD EPYC).", "melt, quench and vibrations of the glass with PET-MAD, 6 runs (108 atoms): 1,263 to 2,820 s each on 4 vCPUs (AMD EPYC, Intel Xeon).", "r²SCAN relaxation of the glass in our DFT code, 6 runs (108 atoms): 169 to 514 s each on 16 vCPUs (AMD EPYC, Intel Xeon).", "levels of the glass in our DFT code, once with HSE06 and twice with dielectric-dependent PBE0, 6 runs (108 atoms): 266 to 486 s each on 16 vCPUs (AMD EPYC, Intel Xeon).", "melt and quench of the insulator on the channel with PET-MAD, 10 runs (262 atoms): 832 to 2,066 s each on 16 vCPUs (AMD EPYC).", "r²SCAN relaxation of the stack in our DFT code, 10 runs (262 atoms): 267 to 650 s each on 16 vCPUs (AMD EPYC, Intel Xeon)."]}